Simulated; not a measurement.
{"formula": "Sr3CuFe2O9", "space_group": "P-3m1", "property": "magnetocrystalline anisotropy and orbital moments", "method": {"name": "r²SCAN with spin–orbit coupling, by second variation with a local stand-in for r²SCAN's exchange–correlation kernel in the spins' response", "program": "dft", "known_error": "On 20 ferromagnetic metals in our tests, given their measured structures and orders, it had the measured easy direction for 15 and the anisotropy constant within a factor of two for 10, but another order can reverse its sign."}, "notes": ["These values belong to the calculated collinear order, which may well not be the real one, and another order would have others.", "The finest k-mesh has 1,960 points, with 102 empty bands and a smearing of 0.1 eV.", "In the calculated order, spins are opposed in all of the Cu–Fe pairs at 3.84 Å and in none of the Fe–Fe pairs at 3.88 Å. The real crystal's pattern can be another.", "An element's sites are numbered as they come in the structure.", "The remaining notes are on the crystal's structure and ground state.", "r²SCAN+U can choose the wrong magnetic order, or give one to a crystal that really has none."], "caution": "The crystal's structure or ground state is in some doubt; see the notes after the results.", "structure": {"cell": {"a": 5.442, "c": 6.677}, "sites": [["Sr", "1a", 0, 0, 0], ["Sr", "2d", "1/3", "2/3", 0.336], ["Cu", "1b", 0, 0, 0.5], ["Fe", "2d", "1/3", "2/3", 0.8298], ["O", "3e", 0.5, 0, 0], ["O", "6i", 0.1707, 0.8293, 0.6735]], "relaxed_in": "r²SCAN+U (U = 3 eV on Cu and 2.5 eV on Fe)", "starting_structure": "a calculated one from the Alexandria database"}, "values": {"anisotropy_constant_MJ_per_m3": null}, "ground_state": {"method": "r²SCAN+U", "program": "dft", "energy_above_hull_meV_per_atom": 57, "magnetic_order": "ferrimagnetic"}, "notes_on_the_results": {"notes": ["None of the figures below is given as a value, since it is an oxide or a halide that comes out as a metal, which is often false and then spoils the anisotropy.", "Spin–orbit coupling is added to the collinear state by second variation. In r²SCAN the spin moments within atomic spheres are Cu −0.76, Fe 2.73, O1 0.08 μB. This calculation leaves out the U, so its moments and gap differ from the ground state's. The net spin moment gives μ₀M = 0.39 T. The magnetic atoms are taken to be those of Cu and Fe.", "The easiest direction comes out as c. Spins along a cost 0.0121 meV per magnetic atom more, and along [120], the hardest, 0.0124. The barrier between the first two is K = 0.0341 MJ/m³, to within about 0.0081 from the k-points and their smearing. The order has less symmetry than the crystal, and these directions are for one of its domains.", "Orbital moments within atomic spheres, in second variation, with the spins along c and then along a, and positive where parallel to the atom's spin: Cu 0.060 and 0.061; Fe 0.004 and 0.004; O2 0.003 and 0.003 μB.", "The remaining notes are on the crystal's structure and ground state.", "Against the structure on which the magnetic orders were first compared, the lowest one's relaxation strains the crystal by up to 1.8% and shifts atoms by up to 0.10 Å.", "The crystal comes out as a metal with its U, which suits insulators: a U favours moments, and an order of charges or orbitals that would open a gap can be missed."]}, "run_times": {"this_property": ["r²SCAN single point with force-theorem magnetic anisotropy, 2 runs (15 atoms, 245 k-points, spin-polarised): 54 s and 3.3 min (1,960-point k-mesh for the non-self-consistent bands) on 16 vCPUs (AMD EPYC).", "pymatgen, Ewald sums of magnetic dipoles: 1 s on 4 vCPUs (AMD EPYC).", "Together these used 67 vCPU-minutes."]}}